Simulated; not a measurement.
{"formula": "KAuC2", "space_group": "P4/mmm", "property": "relaxed structure and formation energy", "method": {"name": "r²SCAN", "program": "dft", "known_error": "On alloys and other crystals with few anions or none in our tests, it missed measured formation enthalpies by 0.05 eV per atom and volumes by 1.5% on average. Its competing phases and elements may have used any of our builds. Put on one zero, their energies agreed within 0.13 meV per atom in nine of ten, but about one magnetic run in fifty ended in another state."}, "notes": ["A learned potential took the relaxation's first steps, and DFT finished it. No distortion of lower symmetry was looked for, except any that an order of spins or orbitals brings, so the crystal may be unstable against one.", "The values with spin–orbit coupling rest on a further run, with no atom moved. All the others leave it out.", "The hull is built from a list of measured and predicted phases of these elements, in the same method. Most of those were relaxed by a learned potential and then loosely by DFT, which in a few left the potential's cell as it was.", "In our tests the cohesive energies of 22 transition metals missed by 0.4 eV per atom on average, and a compound carries its elements' errors in proportion.", "The formation energy is relative to bcc K, fcc Au and graphite.", "Our list of phases has no other structure of this formula, so none was compared.", "In an intermetallic compound, boride, carbide or silicide of a transition metal, the gap in r²SCAN can be too wide as well as too narrow.", "With spin–orbit coupling a gap in r²SCAN is usually too narrow, so it needn't be nearer the real one than the gap without."], "values": {"formation_energy_eV_per_atom": 0.124, "energy_above_hull_meV_per_atom": 310, "cohesive_energy_eV_per_atom": 4.75, "band_gap_eV": 2.04, "gap_is_direct": false, "least_direct_gap_eV": 2.21, "density_g_per_cm3": 4.6, "volume_Å3_per_atom": 23.46, "magnetic_order": "none", "formation_energy_with_spin_orbit_eV_per_atom": 0.123, "band_gap_with_spin_orbit_eV": 1.81, "least_direct_gap_with_spin_orbit_eV": 2.05, "dimensions_of_bonding": 3, "is_polar": false, "nearest_neighbours_Å": {"C–C": 1.24, "Au–C": 1.98, "K–C": 3.07}, "neighbours": {"K": "8 C at 3.07 Å", "Au": "2 C at 1.98 Å (180° apart)", "C": "1 C at 1.24 Å, 1 Au at 1.98 Å (C–C–Au 180°) and 4 K at 3.07 Å"}, "shortest_distances_of_other_pairs_Å": {"K–Au": 3.97}, "lowest_mixture_of_other_formulas": [{"formula": "KC8", "space_group": "Fddd", "share_of_atoms": 0.562, "formation_energy_eV_per_atom": -0.052, "structure_is_from": "the Materials Project"}, {"formula": "K2Au3", "space_group": "Immm", "share_of_atoms": 0.312, "formation_energy_eV_per_atom": -0.369, "structure_is_from": "the Materials Project"}, {"formula": "KAu", "space_group": "Cmcm", "share_of_atoms": 0.125, "formation_energy_eV_per_atom": -0.336, "structure_is_from": "Alexandria"}], "energy_above_that_mixture_meV_per_atom": 310}, "structure": {"cell": {"a": 4.251, "c": 5.193}, "sites": [["K", "1a", 0, 0, 0], ["Au", "1d", 0.5, 0.5, 0.5], ["C", "2h", 0.5, 0.5, 0.1193]], "relaxed_in": "r²SCAN", "before_relaxation": {"source": "a calculated one from the Materials Project", "space_group": "P4/mmm", "cell": {"a": 4.343, "c": 5.241}, "sites": [["K", "1a", 0, 0, 0], ["Au", "1d", 0.5, 0.5, 0.5], ["C", "2h", 0.5, 0.5, 0.1191]]}}, "notes_on_the_results": {"notes": ["The relaxed crystal is itself among the listed phases, one from the Materials Project, and the Materials Project or the COD lists a sample in its space group.", "No moments survive from a start with parallel spins.", "The band gap is indirect, from Z to R. The least direct gap lies at R."]}, "run_times": {"relaxation_and_ground_state": ["r²SCAN single point, 3 runs (4 atoms): from 5 s (64 k-points) to 7 s (360 k-points) on 4 vCPUs (AMD EPYC), summing to 18 s.", "r²SCAN relaxation (4 atoms, 96 k-points, 5 steps): 8 s on 4 vCPUs (AMD EPYC).", "r²SCAN single point with band energies, 3 runs (4 atoms, 96 k-points): from 4 s (bands at 15 k-points) to 6 s (bands at 90 k-points) on 4 vCPUs (AMD EPYC), summing to 15 s.", "r²SCAN+SOC single point with band energies (4 atoms, 64 k-points, bands at 11 k-points): 9 s on 4 vCPUs (AMD EPYC).", "r²SCAN+SOC single point with band energies (4 atoms, 64 k-points, with a search for the band edges over many further k-points): 5 s on 16 vCPUs (AMD EPYC).", "Together these used 4.7 vCPU-minutes."]}}